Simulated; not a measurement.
{"formula": "K5Na3Mo4O16", "space_group": "P1", "property": "point defect", "of": {"defect": "O vacancy", "site": ["O", "1a", 0.7585, 0.0526, 0.6735]}, "method": {"name": "DD-RSH-CAM supercell at one k-point, with the atoms held where r²SCAN left them after a search in PBEsol, and corrected for its size", "program": "VASP 6.6.1, with our DFT code for the band gap and the permittivities, and pydefect 0.10.1 for the correction", "known_error": "Seven anion vacancies' levels were 0.2 eV from measured ones on average."}, "notes": ["VASP then ran DD-RSH-CAM on four of the defect's structures and on the perfect cell, with the atoms held. Those are the states that were stable in r²SCAN or might become so, and the hybrid hasn't tested any other charge. The valence-band top is the perfect cell's highest level, moved by r²SCAN's step from its k-point to the true top, and the gap of 8.5 eV is DD-RSH-CAM's by our DFT code. DD-RSH-CAM's share of exact exchange falls from 100% at short range to 37% at long range, which is the inverse of the crystal's electronic permittivity, and is half way between at 0.4 Å. Where a band edge is made of d levels whose shell isn't full, DD-RSH-CAM's gap can be far too wide: by 1 to 3 eV in the monoxides from MnO to NiO (Liu et al., 2020, J. Phys.: Condens. Matter 32, 015502). In our tests it is 0.7 eV too wide in TiO₂, whose shell is empty, and in LiCoO₂, whose cobalt has no moment, it is 6.5 eV where HSE06 gives 4.2.", "The remaining notes are on the crystal's structure and ground state.", "In a wide-gap oxide of Ti, V, Nb, Ta, Mo or W, the gap in r²SCAN is typically 0 to 15% below the measured edge of absorption, by our tests."], "caution": "Some of these results are doubtful; see the notes after them.", "structure": {"cell": {"a": 5.924, "b": 5.942, "c": 15.027, "alpha": 90.99, "beta": 89.56, "gamma": 119.13}, "sites": [["K", "1a", 0, 0, 0], ["K", "1a", 0.092, 0.0808, 0.4989], ["K", "1a", 0.4081, 0.7124, 0.1714], ["K", "1a", 0.6388, 0.3052, 0.8316], ["K", "1a", 0.7844, 0.4251, 0.3357], ["Na", "1a", 0.3369, 0.6683, 0.6787], ["Na", "1a", 0.705, 0.3585, 0.082], ["Na", "1a", 0.725, 0.3771, 0.5894], ["Mo", "1a", 0.0089, 1.0139, 0.7227], ["Mo", "1a", 0.0715, 0.0484, 0.2226], ["Mo", "1a", 0.3383, 0.6676, 0.9411], ["Mo", "1a", 0.4262, 0.7346, 0.4535], ["O", "1a", 0.0015, 0.5327, 0.9578], ["O", "1a", 0.0516, 0.1085, 0.8353], ["O", "1a", 0.1559, 0.5929, 0.5263], ["O", "1a", 0.3021, 0.225, 0.6675], ["O", "1a", 0.3169, 0.6342, 0.3435], ["O", "1a", 0.4117, 0.202, 0.2104], ["O", "1a", 0.4311, 0.7103, 0.8283], ["O", "1a", 0.4519, 0.4808, 0.9964], ["O", "1a", 0.4876, 0.973, -0.0041], ["O", "1a", 0.5732, 0.0733, 0.4673], ["O", "1a", 0.6389, 0.6221, 0.4865], ["O", "1a", 0.7585, 0.0526, 0.6735], ["O", "1a", 0.9464, 0.6915, 0.7081], ["O", "1a", 0.9367, 0.7466, 0.1657], ["O", "1a", 0.9529, 0.2314, 0.1678], ["O", "1a", 0.9652, 0.994, 0.3335]], "relaxed_in": "r²SCAN", "starting_structure": "a calculated one from the Materials Project"}, "values": {"host_band_gap_eV": 8.45, "stable_charges": [2, 0, -1], "further_charges_may_be_stable": true, "transition_levels": [{"charges": "+2/0", "above_valence_band_eV": 5.35, "below_conduction_band_eV": 3.1}, {"charges": "0/-1", "above_valence_band_eV": 7.64, "below_conduction_band_eV": 0.81}]}, "ground_state": {"method": "r²SCAN", "program": "our DFT code", "energy_above_hull_meV_per_atom": 6, "magnetic_order": "none"}, "notes_on_the_results": {"notes": ["Charges from +2 to −2 were calculated, in a supercell of 84 atoms whose images lie 10.2 Å apart. There, at one mean-value k-point, away from Γ, VASP relaxed eleven defect structures with PBEsol, and then, with r²SCAN, the best at each charge that the defect held. A relaxation stops, often at its first step in the second functional, once it is predicted to gain under 4 meV more in the first or 8 meV in the second, and that gain is counted. One that runs out of steps may have up to 50 meV left. The size correction (after Kumagai and Oba) uses a static permittivity of 6.0 to 8.2 by axis. Of two sites it is on the one that is lowest at a charge of +2, by 0.54 eV in PBEsol. Its other charges were started only there, and on another site its levels may differ. Of the 16 sites that O has, only three were calculated.", "As the Fermi level rises through the gap, the defect's charge goes from +2 to 0, then −1. (+2/0) lies 5.35 eV above the valence-band top and 3.10 eV below the conduction-band bottom. It takes more than one electron at once, but there the charge +1 lies 0.05 eV higher, so near that a negative U isn't shown. (0/−1) lies 7.64 eV above the valence-band top and 0.81 eV below the conduction-band bottom.", "Counting from the valence-band top, the study from r²SCAN's energies, in HSE06's gap of 5.9 eV, has (+2/0) at 3.78 eV; (0/−1) at 5.55 eV. That puts (+2/0) 2.10 eV and (0/−1) 0.33 eV below HSE06's conduction-band bottom.", "At a charge of +2, one O atom nearby moves 2.6 Å, into the empty site (so that the vacancy is then on that atom's site), and then has 1 Mo at 1.76 Å. At a charge of 0, its nearest Mo (at first 1.78 Å away) moves about 0.2 Å outwards. At a charge of −1, with one unpaired electron and 84% of the atoms' spin on one Mo, its nearest Mo (at first 1.78 Å away) moves about 0.2 Å outwards.", "At a charge of +1, DD-RSH-CAM leaves a force of 4.4 eV/Å, net of any in the perfect cell, on an atom of a localised state that misses being stable by 0.05 eV, so that state might gain up to some tenths of an eV by relaxing.", "It didn't settle on every site, so a lower one may have been missed.", "At a charge of +2 the vacancy has moved from the site that is named to a neighbouring one, which may be of another kind. Only the nearest neighbours are listed, so longer bonds may be left out.", "In the study in r²SCAN, the last electron at a charge of −1 is bound hardly more deeply, if at all, than one that traps itself in the perfect crystal, which gains 1.06 eV with its self-interaction avoided. So it may belong or pass to the host, and that charge may not be stable.", "The remaining notes are on the crystal's structure and ground state.", "The crystal's relaxation moved far from the starting structure."]}, "run_times": {"this_property": ["Our DFT code, r²SCAN DFPT permittivity and Born charges with their ground state (28 atoms, 24 k-points, further k-points of its own for the field's response): 16 s on 16 vCPUs (AMD EPYC).", "Our DFT code, RPA@r²SCAN dielectric matrix at one q-point with its ground state (28 atoms, 4 k-points, 1,927 empty bands, 150 eV screening cutoff): 2.5 min on 16 vCPUs (AMD EPYC).", "Our DFT code, DD-RSH-CAM single point (28 atoms, 12 k-points): 3.9 min on 16 vCPUs (Intel Xeon).", "Our DFT code, DD-RSH-CAM's screened stand-in single point with band energies (28 atoms, 12 k-points, bands at 3 k-points): 7.7 min on 16 vCPUs (Intel Xeon).", "Our DFT code, r²SCAN single point (28 atoms, 24 k-points): 16 s on 16 vCPUs (Intel Xeon).", "Our DFT code, HSE06 single point with band energies (28 atoms, 12 k-points, bands at 3 k-points): 3.5 min on 16 vCPUs (Intel Xeon).", "Our DFT code, r²SCAN single point with band energies (28 atoms, 50 k-points, bands at 4 k-points): 12 s on 16 vCPUs (AMD EPYC).", "Our DFT code, r²SCAN DFPT Γ-point phonons, permittivity and Born charges with their ground state (28 atoms, 24 k-points, further k-points of its own for the field's response): 89 s on 16 vCPUs (AMD EPYC).", "pydefect, finite-size charge corrections, 15 runs: 2 to 3 s each on 4 vCPUs (Intel Xeon), summing to 33 s.", "Its runs, timed or not, include those on the perfect crystal, and the semilocal search for the defect's structures."]}}